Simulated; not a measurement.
{"formula": "Mn2Pt9Al", "space_group": "P4/mmm", "property": "electric field gradients and quadrupole couplings", "method": {"name": "r²SCAN", "program": "dft", "known_error": "These runs use the DFT code's usual PAW data, as the ground state did."}, "notes": ["The gradients are for atoms at rest. Vzz is the tensor's principal value of largest size. A coupling is the size of eQVzz/h, for the isotope's tabulated quadrupole moment Q (Stone, IAEA, INDC(NDS)-0833, 2021). A site's number counts its element's sites in the structure's order.", "Spin–orbit coupling is left out, which can move the gradients at and beside Pt. In our tests it moved some heavy elements' by next to nothing, and Bi's in Bi₂Se₃ by over half.", "The gradients are those of the magnetic state, whose order, uneven filling of the orbitals or slight distortion can give a site a gradient or an asymmetry that the structure's symmetry forbids. Where it makes a site's atoms differ, the largest is given. An NQR line leaves out the hyperfine field of that order, which would split it.", "The remaining notes are on the crystal's structure and ground state.", "r²SCAN can give a metal moments that are too large, or that the real one lacks, and can choose the wrong order."], "caution": "Some of these results are doubtful; see the notes after them.", "structure": {"cell": {"a": 3.908, "c": 11.678}, "sites": [["Mn", "2g", 0, 0, 0.333], ["Pt", "1c", 0.5, 0.5, 0], ["Pt", "2e", 0, 0.5, 0.5], ["Pt", "2h", 0.5, 0.5, 0.3319], ["Pt", "4i", 0, 0.5, 0.1644], ["Al", "1a", 0, 0, 0]], "relaxed_in": "r²SCAN", "starting_structure": "a guess, made by putting other elements into a known structure and scaling its cell"}, "values": {"sites": {"Mn": {"Vzz_1e21_V_per_m2": -0.09, "asymmetry": 0.0, "isotope": "55Mn", "quadrupole_coupling_size_MHz": 0.746, "highest_NQR_line_MHz": 0.224}, "Pt1": {"Vzz_1e21_V_per_m2": -9.39, "asymmetry": 0.0, "Vzz_axis": "along c"}, "Pt2": {"Vzz_1e21_V_per_m2": -3.66, "asymmetry": 0.23, "Vzz_axis": "at right angles to c"}, "Pt3": {"Vzz_1e21_V_per_m2": -4.13, "asymmetry": 0.0, "Vzz_axis": "along c"}, "Pt4": {"Vzz_1e21_V_per_m2": -8.03, "asymmetry": 0.16, "Vzz_axis": "at right angles to c"}, "Al": {"Vzz_1e21_V_per_m2": -0.21, "asymmetry": 0.0, "isotope": "27Al", "quadrupole_coupling_size_MHz": 0.729, "highest_NQR_line_MHz": 0.219}}}, "ground_state": {"method": "r²SCAN", "program": "dft", "energy_above_hull_meV_per_atom": 8, "magnetic_order": "ferromagnetic"}, "notes_on_the_results": {"notes": ["At Pt3, a coarser mesh of k-points changes the gradient by 6%.", "By Löwdin's projections in the DFT code, Pt1's d orbitals hold 8.97 electrons, and dxy + dx²−y² − (dxz + dyz)/2 − dz² is +0.05, with z along the axis of Vzz; Pt3's d orbitals hold 9.01 electrons, and dxy + dx²−y² − (dxz + dyz)/2 − dz² is +0.10, with z along the axis of Vzz; Pt4's d orbitals hold 8.99 electrons, and dxy + dx²−y² − (dxz + dyz)/2 − dz² is +0.07, with z along the axis of Vzz. These counts move charge from anions to cations, so they compare only between sites with like neighbours, and to about 0.03 electron. A positive imbalance makes Vzz more positive, but uneven p orbitals, which aren't counted, often outweigh it.", "The gradient at Pt1, Pt2, Pt3 and Pt4 is what is left of large parts that cancel.", "At Mn and Al, a coarser mesh of k-points may change the gradient by up to a quarter, or by 0.04 × 10²¹ V/m² where it is small.", "We haven't compared a gradient at Pt1, Pt2, Pt3 and Pt4 with measurement, so the known error doesn't cover it."]}, "run_times": {"this_property": ["r²SCAN single point with electric field gradients (12 atoms, 1,024 k-points, spin-polarised): 2.2 min on 4 vCPUs (Intel Xeon).", "r²SCAN single point with electric field gradients on a coarser k-mesh as a check (12 atoms, 486 k-points, spin-polarised): 89 s on 4 vCPUs (Intel Xeon).", "r²SCAN single point (12 atoms, 648 k-points, spin-polarised): 34 s on 16 vCPUs (AMD EPYC).", "Together these used 24 vCPU-minutes."]}}